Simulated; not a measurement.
{"formula": "Cu2ZnSiSeS3", "space_group": "Cm", "property": "Seebeck coefficient against doping and temperature", "of": {"carriers": "electrons"}, "method": {"name": "Boltzmann equation at a constant relaxation time, on HSE06's bands with spin–orbit coupling, as our own script fitted them to its levels and r²SCAN's", "program": "Our DFT code and BoltzTraP2 26.3.1"}, "notes": ["BoltzTraP2 interpolated the bands from 501 k-points that symmetry leaves distinct, and misses further points near the edges by about 1 meV.", "Each mass is that of one parabolic band with as many electrons and the same conductivity or Seebeck coefficient.", "The values without an axis are for grains of all orientations side by side. In so low a symmetry the axes are the conductivity's principal ones, which are found anew at each doping and temperature.", "While one sign of carrier conducts, the coefficient depends on how the relaxation time changes with energy, and not on its length. The second set of values has scattering in proportion to the density of states, which in doped crystals missed measurements by more, nearly always falling short, and sometimes had the wrong sign.", "Doping only moves the Fermi level in the static crystal's bands, which is crude at 10²¹ per cm³. Phonon drag and polarons are left out, and whether the crystal can be so doped or so heated isn't calculated.", "The remaining notes are on the crystal's structure and ground state.", "r²SCAN puts Cu's and Ag's filled d levels too high, so such a compound's gap is typically 0.6 to 1.1 eV too narrow, and can close."], "caution": "Some of these results are doubtful; see the notes after them.", "structure": {"cell": {"a": 7.52, "b": 7.457, "c": 6.494, "beta": 125}, "sites": [["Cu", "4b", 0, 0.2341, 0], ["Zn", "2a", 0.4942, 0, 0.4802], ["Si", "2a", 0.9834, 0, 0.4815], ["Se", "2a", 0.3543, 0, 0.7406], ["S", "2a", 0.8759, 0, 0.7255], ["S", "4b", 0.3677, 0.2673, 0.2394]], "relaxed_in": "r²SCAN", "starting_structure": "a calculated one from the Open Quantum Materials Database"}, "values": {"net_doping_per_cm3": [1e+18, 1e+19, 1e+20, 1e+21], "seebeck_coefficient_microvolt_per_K": {"300 K": [-302, -128, -40, null], "600 K": [-397, -209, -94, null], "900 K": [-473, -283, -152, null]}, "seebeck_coefficient_with_scattering_by_density_of_states_microvolt_per_K": {"300 K": [-251, -87, 2, null], "600 K": [-337, -151, -9, null], "900 K": [-390, -197, -36, null]}, "seebeck_coefficient_by_axis_microvolt_per_K": {"best conducting": {"300 K": [-304, -129, -43, null], "600 K": [-400, -213, -100, null], "900 K": [-481, -292, -162, null]}, "second": {"300 K": [-301, -126, -37, null], "600 K": [-393, -205, -90, null], "900 K": [-468, -278, -150, null]}, "third": {"300 K": [-302, -128, -40, null], "600 K": [-396, -209, -88, null], "900 K": [-468, -277, -138, null]}}, "conductivity_over_relaxation_time_1e18_per_ohm_m_s": {"300 K": [0.12, 1.2, 8.9, null], "600 K": [0.11, 1.1, 8.6, null], "900 K": [0.099, 0.96, 8.0, null]}, "conductivity_over_relaxation_time_by_axis_1e18_per_ohm_m_s": {"best conducting": {"300 K": [0.13, 1.3, 10, null], "600 K": [0.12, 1.2, 10, null], "900 K": [0.11, 1.1, 9.6, null]}, "second": {"300 K": [0.13, 1.2, 8.4, null], "600 K": [0.11, 1.1, 8.2, null], "900 K": [0.099, 0.96, 7.6, null]}, "third": {"300 K": [0.1, 1.0, 7.8, null], "600 K": [0.097, 0.94, 7.4, null], "900 K": [0.085, 0.83, 6.7, null]}}, "fermi_level_above_the_conduction_band_bottom_eV": {"300 K": [-0.02, 0.06, 0.29, null], "600 K": [-0.11, 0.03, 0.27, null], "900 K": [-0.22, -0.03, 0.23, null]}, "conductivity_mass_in_electron_masses": {"300 K": [0.23, 0.24, 0.32, null], "600 K": [0.25, 0.26, 0.33, null], "900 K": [0.29, 0.29, 0.35, null]}, "seebeck_mass_in_electron_masses": {"300 K": [0.22, 0.23, 0.29, null], "600 K": [0.24, 0.24, 0.36, null], "900 K": [0.28, 0.3, 0.45, null]}, "highest_power_factor_over_relaxation_time_1e10_W_per_m_K2_s": {"300 K": 5.0, "600 K": 21, "900 K": 48}, "doping_at_that_power_factor_per_cm3": {"300 K": 5e+20, "600 K": 5e+20, "900 K": 6e+20}, "seebeck_coefficient_at_that_power_factor_microvolt_per_K": {"300 K": -41, "600 K": -81, "900 K": -115}, "with_a_coefficient_of_at_least_100_microvolt_per_K": {"highest_power_factor_over_relaxation_time_1e10_W_per_m_K2_s": {"300 K": 1.9, "600 K": 6.3}, "doping_at_that_power_factor_per_cm3": {"300 K": 9e+18, "600 K": 7e+19}, "seebeck_coefficient_at_that_power_factor_microvolt_per_K": {"300 K": -135, "600 K": -101}}, "gap_of_these_bands_eV": 2.27}, "ground_state": {"method": "r²SCAN", "program": "our DFT code", "energy_above_hull_meV_per_atom": 10, "magnetic_order": "none"}, "repeats": [{"of": "Boltzmann transport at a constant relaxation time", "report": ["Where the record gives no value, any figure that this repeat has for it isn't a value either.", "VASP repeated HSE06, without spin–orbit coupling and on a coarser k-mesh, at 44 of the fit's k-points, chiefly those near the carriers' band edges. Its levels near the edges there differ from our DFT code's by up to 14 meV, and the fit was made again with those differences added. What the finer mesh and the coupling do to the bands is still our DFT code's, and is unchecked. The interpolation, the sums and what is assumed of the scattering are the same for both codes.", "The bands then have a gap of 2.26 eV.", "At the same dopings, the Seebeck coefficients in μV/K are −302, −127, −40 and none at 300 K; −396, −208, −92 and none at 600 K; −471, −281, −150 and none at 900 K.", "The doped conductivities over the relaxation time, in 10¹⁸/(Ω m s), are 0.12, 1.2, 8.9 and none at 300 K; 0.11, 1.1, 8.6 and none at 600 K; 0.1, 0.97, 8.0 and none at 900 K."], "run_times": {"this_calculation": ["Our DFT code, HSE06 single point with band energies, 8 runs (8 atoms, 16 k-points): from 12 s to 18 s (both of those: bands at 5 k-points) on 16 vCPUs (AMD EPYC), summing to 2.0 min.", "BoltzTraP2, band interpolation and Boltzmann transport (8 atoms, 12 bands, 501 irreducible k-points): 24 s on 4 vCPUs (AMD EPYC).", "BoltzTraP2, band interpolation and search for valleys (8 atoms, 12 bands, 501 irreducible k-points): 20 s on 4 vCPUs (AMD EPYC)."]}}], "notes_on_the_results": {"notes": ["The bands are r²SCAN's, corrected by a fit to HSE06's own levels at 50 k-points. Near the edges the fit misses a point that is left out of it by about 6 meV, on average.", "The bands have a gap of 2.27 eV, against a gap of 1.44 eV in r²SCAN with spin–orbit coupling.", "Within 0.3 eV of their bottom, the conduction bands have minima at Γ (one valley).", "A null Seebeck coefficient at one doping is where the Fermi level would lie over 0.5 eV beyond the gap, which wasn't calculated.", "The highest power factor is sought among the dopings of 10¹⁷ to 10²¹ per cm³ that give the coefficient the carriers' own sign, and leave the Fermi level within 0.5 eV of the gap. At 300, 600 and 900 K it is still rising at one of those limits. At 300 and 600 K its coefficient is under 100 μV/K in size, so the carriers' own conduction of heat would leave a poor thermoelectric."], "on_the_method": {"known_error": "In our only tests with gaps over 1 eV in r²SCAN, on three oxides and TiCoSb, whose gaps reach 2.2 eV, it fell short of all 14 measured coefficients, typically by a third."}}, "run_times": {"this_property": ["Our DFT code, r²SCAN+SOC single point with band energies, 8 runs (8 atoms, 75 k-points): from 12 s (bands at 5 k-points) to 42 s (bands at 136 k-points) on 16 vCPUs (AMD EPYC), summing to 3.6 min.", "Our DFT code, HSE06+SOC single point with band energies, 2 runs (8 atoms, 32 k-points, light settings): 2.2 min (bands at 16 k-points) and 2.9 min (bands at 21 k-points) on 16 vCPUs (AMD EPYC).", "BoltzTraP2, band interpolation and Boltzmann transport (8 atoms, 14 bands, 501 irreducible k-points): 27 s on 4 vCPUs (AMD EPYC).", "BoltzTraP2, band interpolation and search for valleys (8 atoms, 14 bands, 501 irreducible k-points): 21 s on 4 vCPUs (AMD EPYC)."]}}